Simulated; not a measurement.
{"subject": "Diffusion of Na along the coincidence interface of Ru(0001) with Ti-terminated TiN(111)", "series": ["Solutes and the host's own atoms diffusing along the coincidence interface of Ru(0001) with Ti-terminated TiN(111), in which the moving element changes", "Diffusion of Na along interfaces of Ru (hcp), in which the liner or cap changes"], "method": "Plane-wave PAW r²SCAN, at a cutoff of 510 eV, with no spin–orbit coupling, zero-point energy, tunnelling or entropy. The periodic cell has 187 sites and one defect, 10.8 Å from its images. Its size is fixed, as are the atoms at its second interface, 12.9 Å away through the Ru and 9.5 Å on the other side. The perfect crystal's cell has 96 sites, and meshes that are about as dense. A learned potential proposed the defect's forms and the hops between them, some of several atoms at once, from 4.5 Å into the Ru, where heights are negative, to 1.0 Å beyond the interface. The guest wasn't tried on the sites of the TiN or inside that, where it may lie lower. An optimiser of ours then relaxed on r²SCAN's forces the forms that might be lowest, and the forms and saddles of the lowest routes, aiming at 0.03 eV/Å, on 4 k-points and with a Gaussian smearing of 0.25 eV. Those runs had no spin. It passed by those of the host's hops that the potential, corrected by the case's DFT results, put about 0.3 eV or more under their route's top. Hops in which atoms pass from site to site in a ring round the cell were left out. Each relaxed hop was traced from end to end, in steps that move no atom by more than about 1 Å, so a short one may have no points but its ends and its top. No frequencies were calculated. Each energy is a single point on 25 k-points, with a search for lower electronic states, extrapolated from a smearing of 0.15 eV. There the program solves a few k-points and interpolates to the rest, and the search's trials take a coarser mesh. The other methods are such single points on r²SCAN's deciding structures, on 25 k-points, scaled to their own volume of Ru: PBEsol (480 eV, lengths × 0.9954) and RPBE (480 eV, lengths × 1.0116). Lengths, charges and moments are r²SCAN's. A route is a chain of hops that carries Na on without end, at least partly along the named direction, and its migration barrier is its highest point over that defect's lowest form. A guest and its vacancy or extra atom travel together, within about half the cell's width, so routes on which they part are left out. Each activation energy counts from the lowest state in its own cell, so where the interface binds the mover it can have a higher one than the crystal and still carry more. An activation energy adds the cost of forming that defect from the lowest state of Na in the same cell, with the host's atoms taken from or given to the perfect crystal.", "known_errors": "In random cases without a gap, a second search, twice as hard and on another potential, changed the easiest direction's value by 0.03 eV on average (2% of the mean value), and by over 0.1 eV in 4 of 32, and the other direction's by 0.02 eV on average (1% of the mean value), and by over 0.1 eV in 3 of 32. In tests, mostly of metals' grain boundaries, a new search in a cell of about twice the area changed the easiest direction's value by 0.15 eV on average (8% of the mean value), and by over 0.1 eV in 7 of 12, and the other direction's by 0.13 eV on average (6% of the mean value), and by over 0.1 eV in 3 of 11. One ordered boundary or interface at 0 K isn't a real one, which is more disordered and has many routes.", "lab_check": "This sort missed its lab check, of activation energies along wires' interfaces. Differences between liners or caps were off by 0.39 eV, or 128% of their measured size. Real liners and caps are often amorphous, and ours are crystals.", "clean_interface": {"method": "r²SCAN", "surface_cells_of_wire_and_partner": [16, 13], "angle_between_their_shortest_lattice_vectors_deg": 13.9, "wire_strain_percent": 0, "partner_principal_strains_percent": [0.3, 0.3], "wire_thickness_A": 12.9, "partner_thickness_A": 9.5, "wire_atoms_in_a_full_layer": 16, "wire_atoms_added_at_the_interface": 0, "wires_outer_layers": [{"atoms": 16, "spacing_from_the_partners_first_layer_A": 2.24}], "pairs_across_the_interface": {"Ru-N": {"shortest_A": 3.45}, "Ru-Ti": {"shortest_A": 2.41, "within_3.67_A": {"pairs_per_nm2": 53.3, "mean_A": 2.99}}}, "work_of_separation_J_m2": 5.19, "work_of_parting_one_layer_within_the_wire_J_m2": 4.95, "found_by": "learned potentials' searches over translations and the number of the wire's atoms, with the lowest forms relaxed in r²SCAN. The orientation and termination were chosen, and the interface was kept sharp."}, "in_the_perfect_crystal": [{"defect": "Na on a site", "searched": {"PET-MAD": {"starts": 5, "forms": 1}, "r²SCAN": {"forms": 1}}, "forms": [{"form": "A", "Na": {"neighbours_A": {"Ru": [2.7, 2.7, 2.7, 2.7, 2.7, 2.7, 2.75, 2.75, 2.75, 2.75, 2.75, 2.75]}, "next_atom_beyond_those_A": 3.76, "Voronoi_volume_A3": 14.3, "from_the_nearest_Ru_site_A": 0.0, "Bader_charge_e": 0.73}, "over_the_lowest_form_eV": {"r²SCAN": 0.0}}], "lowest_form_over_the_lowest_state_of_Na_here_eV": {"r²SCAN": 0.0, "PBEsol": 0.0, "RPBE": 0.0}}, {"defect": "Na in place of Ru, with one Ru vacancy", "searched": {"PET-MAD": {"starts": 40, "forms": 9, "paths": 30}, "r²SCAN": {"forms": 4, "paths": 3, "further_tops_looked_at": 2}}, "forms": [{"form": "A", "Na": {"neighbours_A": {"Ru": [2.62, 2.63, 2.65, 2.65, 2.76, 2.76, 2.78, 2.87, 2.88, 2.88, 2.88]}, "next_atom_beyond_those_A": 3.57, "Voronoi_volume_A3": 16.2, "from_the_nearest_Ru_site_A": 0.27, "Bader_charge_e": 0.74}, "emptiest_Ru_site_before_it_was_emptied": {"neighbours_A": {"Ru": [2.64, 2.64, 2.64, 2.64, 2.64, 2.64, 2.7, 2.7, 2.7, 2.7, 2.7, 2.7]}, "next_atom_beyond_those_A": 3.78, "Voronoi_volume_A3": 13.5}, "nearest_atom_to_that_site_now_A": 2.37, "Na_to_that_A": 2.37, "over_the_lowest_form_eV": {"r²SCAN": 0.0}}, {"form": "B", "Na": {"neighbours_A": {"Ru": [2.63, 2.64, 2.68, 2.69, 2.7, 2.7, 2.8, 2.8, 2.85, 2.85, 2.99]}, "next_atom_beyond_those_A": 3.57, "Voronoi_volume_A3": 16.1, "from_the_nearest_Ru_site_A": 0.24, "Bader_charge_e": 0.73}, "emptiest_Ru_site_before_it_was_emptied": {"neighbours_A": {"Ru": [2.64, 2.64, 2.64, 2.64, 2.64, 2.64, 2.7, 2.7, 2.7, 2.7, 2.7, 2.7]}, "next_atom_beyond_those_A": 3.78, "Voronoi_volume_A3": 13.5}, "nearest_atom_to_that_site_now_A": 2.46, "Na_to_that_A": 2.46, "over_the_lowest_form_eV": {"r²SCAN": 0.07}}], "lowest_form_over_the_lowest_state_of_Na_here_eV": {"r²SCAN": 2.37, "PBEsol": 2.56, "RPBE": 2.19}, "main_hops": [{"hop": 1, "between_forms": ["B", "B"], "atoms_that_move_A": [["Na", 2.22]], "Na_at_the_top": {"neighbours_A": {"Ru": [2.45, 2.48, 2.49, 2.57, 2.92, 2.92, 2.92, 2.92]}, "next_atom_beyond_those_A": 3.49, "Voronoi_volume_A3": 17.6, "Bader_charge_e": 0.74}, "top_over_its_two_ends_eV": {"r²SCAN": [0.42, 0.42]}, "top_over_the_lowest_form_eV": {"r²SCAN": 0.49}}, {"hop": 2, "between_forms": ["B", "B"], "atoms_that_move_A": [["Ru", 2.83]], "Ru_at_the_top": {"neighbours_A": {"Ru": [2.36, 2.47, 2.47, 2.81, 2.82, 2.82, 2.82], "Na": [2.54]}, "next_atom_beyond_those_A": 3.47, "Voronoi_volume_A3": 16.8, "Bader_charge_e": 0.01}, "top_over_its_two_ends_eV": {"r²SCAN": [2.17, 2.17]}, "top_over_the_lowest_form_eV": {"r²SCAN": 2.24}}, {"hop": 3, "between_forms": ["B", "one that isn't listed"], "atoms_that_move_A": [["Ru", 2.61]], "Ru_at_the_top": {"neighbours_A": {"Ru": [2.4, 2.44, 2.44, 2.53, 2.8, 2.8, 2.83, 2.83]}, "next_atom_beyond_those_A": 3.41, "Voronoi_volume_A3": 16.7, "Bader_charge_e": 0.04}, "top_over_the_lowest_form_eV": {"r²SCAN": 2.25}}], "lowest_route_in_any_direction": {"hops_in_a_repeat": 5, "repeat_A": 2.7, "highest_hop": 3, "migration_barrier_eV": {"r²SCAN": 2.25, "PBEsol": 2.35, "RPBE": 2.1}}}, {"defect": "Na as an interstitial, or on a site beside an interstitial Ru atom", "not_calculated": "The learned potential put this defect's forms, and any routes that it found, over 1 eV above another's."}], "at_the_interface": [{"defect": "Na on a site", "searched": {"PET-MAD": {"starts": 28, "forms": 12}, "r²SCAN": {"forms": 5}}, "forms": [{"form": "A", "Na": {"height_A": -1.15, "neighbours_A": {"Ti": [2.46], "Ru": [2.63, 2.69, 2.69, 2.73, 2.75, 2.75, 2.78, 2.82, 2.85]}, "next_atom_beyond_those_A": 3.41, "Voronoi_volume_A3": 15.2, "from_the_nearest_Ru_site_A": 0.09, "Bader_charge_e": 0.71}, "over_the_lowest_form_eV": {"r²SCAN": 0.0}}], "lowest_form_over_the_lowest_state_of_Na_here_eV": {"r²SCAN": 0.0, "PBEsol": 0.0, "RPBE": 0.0}}, {"defect": "Na in place of Ru, with one Ru vacancy", "searched": {"PET-MAD": {"starts": 292, "forms": 268, "paths": 667}, "r²SCAN": {"forms": 32, "paths": 20, "further_tops_looked_at": 8}}, "forms": [{"form": "A", "Na": {"height_A": -1.14, "neighbours_A": {"Ti": [2.49], "Ru": [2.62, 2.63, 2.64, 2.72, 2.85, 2.89, 3.03, 3.09]}, "next_atom_beyond_those_A": 3.24, "Voronoi_volume_A3": 17.1, "from_the_nearest_Ru_site_A": 0.47, "Bader_charge_e": 0.72}, "emptiest_Ru_site_before_it_was_emptied": {"height_A": -1.21, "neighbours_A": {"Ti": [2.41], "Ru": [2.59, 2.59, 2.63, 2.67, 2.67, 2.68, 2.68, 2.69, 2.75]}, "next_atom_beyond_those_A": 3.48, "Voronoi_volume_A3": 14.1}, "nearest_atom_to_that_site_now_A": 2.24, "Na_to_that_A": 2.25, "over_the_lowest_form_eV": {"r²SCAN": 0.0}}, {"form": "B", "Na": {"height_A": -1.15, "neighbours_A": {"Ti": [2.51], "Ru": [2.57, 2.63, 2.68, 2.76, 2.82, 2.86, 2.92, 3.17]}, "next_atom_beyond_those_A": 3.17, "Voronoi_volume_A3": 16.8, "from_the_nearest_Ru_site_A": 0.31, "Bader_charge_e": 0.71}, "emptiest_Ru_site_before_it_was_emptied": {"height_A": -1.21, "neighbours_A": {"Ti": [2.41], "Ru": [2.59, 2.59, 2.63, 2.67, 2.67, 2.68, 2.68, 2.69, 2.75]}, "next_atom_beyond_those_A": 3.48, "Voronoi_volume_A3": 14.1}, "nearest_atom_to_that_site_now_A": 2.26, "Na_to_that_A": 2.4, "over_the_lowest_form_eV": {"r²SCAN": 0.04}}, {"form": "C", "Na": {"height_A": -1.08, "neighbours_A": {"Ru": [2.69, 2.72, 2.74, 2.74, 2.78, 2.78, 2.79, 2.82, 2.85], "Ti": [2.78, 2.8, 3.0]}, "next_atom_beyond_those_A": 3.68, "Voronoi_volume_A3": 15.4, "from_the_nearest_Ru_site_A": 0.08, "Bader_charge_e": 0.71}, "emptiest_Ru_site_before_it_was_emptied": {"height_A": -1.11, "neighbours_A": {"Ti": [2.45, 3.07, 3.12], "Ru": [2.62, 2.66, 2.67, 2.67, 2.69, 2.7, 2.72, 2.74, 2.79]}, "next_atom_beyond_those_A": 3.69, "Voronoi_volume_A3": 14.2}, "nearest_atom_to_that_site_now_A": 2.29, "Na_to_that_A": 4.76, "over_the_lowest_form_eV": {"r²SCAN": 1.08}}, {"form": "D", "Na": {"height_A": -1.1, "neighbours_A": {"Ru": [2.66, 2.69, 2.74, 2.75, 2.8, 2.83, 2.88, 3.09], "Ti": [2.71, 2.87, 3.03]}, "next_atom_beyond_those_A": 3.56, "Voronoi_volume_A3": 17.1, "from_the_nearest_Ru_site_A": 0.19, "Bader_charge_e": 0.71}, "emptiest_Ru_site_before_it_was_emptied": {"height_A": -1.08, "neighbours_A": {"Ru": [2.64, 2.65, 2.68, 2.68, 2.7, 2.7, 2.72, 2.74, 2.8], "Ti": [2.68, 2.7, 3.03]}, "next_atom_beyond_those_A": 3.63, "Voronoi_volume_A3": 14.2}, "nearest_atom_to_that_site_now_A": 2.52, "Na_to_that_A": 2.52, "over_the_lowest_form_eV": {"r²SCAN": 1.31}}, {"form": "E", "Na": {"height_A": -1.1, "neighbours_A": {"Ru": [2.66, 2.72, 2.72, 2.73, 2.78, 2.89, 2.92, 2.92], "Ti": [2.7, 2.81, 3.2]}, "next_atom_beyond_those_A": 3.58, "Voronoi_volume_A3": 17.1, "from_the_nearest_Ru_site_A": 0.2, "Bader_charge_e": 0.71}, "emptiest_Ru_site_before_it_was_emptied": {"height_A": -1.08, "neighbours_A": {"Ru": [2.64, 2.65, 2.68, 2.68, 2.7, 2.7, 2.72, 2.74, 2.8], "Ti": [2.68, 2.7, 3.03]}, "next_atom_beyond_those_A": 3.63, "Voronoi_volume_A3": 14.2}, "nearest_atom_to_that_site_now_A": 2.5, "Na_to_that_A": 2.5, "over_the_lowest_form_eV": {"r²SCAN": 1.34}}], "lowest_form_over_the_lowest_state_of_Na_here_eV": {"r²SCAN": 1.33, "PBEsol": 1.43, "RPBE": 1.2}, "main_hops": [{"hop": 1, "between_forms": ["E", "D"], "atoms_that_move_A": [["Na", 2.32]], "Na_at_the_top": {"height_A": -1.11, "neighbours_A": {"Ru": [2.49, 2.5, 2.64, 2.88, 2.94], "Ti": [2.56, 3.07]}, "next_atom_beyond_those_A": 3.23, "Voronoi_volume_A3": 18.8, "Bader_charge_e": 0.72}, "top_over_its_two_ends_eV": {"r²SCAN": [0.41, 0.44]}, "top_over_the_lowest_form_eV": {"r²SCAN": 1.75}}, {"hop": 2, "between_forms": ["C", "E"], "atoms_that_move_A": [["Ru", 2.56]], "Ru_at_the_top": {"height_A": -0.9, "neighbours_A": {"Ru": [2.44, 2.56, 2.58], "Ti": [2.55, 2.57]}, "next_atom_beyond_those_A": 2.84, "Voronoi_volume_A3": 17.6, "Bader_charge_e": -0.69}, "top_over_its_two_ends_eV": {"r²SCAN": [1.48, 1.22]}, "top_over_the_lowest_form_eV": {"r²SCAN": 2.56}}, {"hop": 3, "between_forms": ["one that isn't listed", "E"], "atoms_that_move_A": [["Ru", 2.53]], "Ru_at_the_top": {"height_A": -0.95, "neighbours_A": {"Ti": [2.51, 2.65], "Ru": [2.52, 2.56, 2.62]}, "next_atom_beyond_those_A": 2.94, "Voronoi_volume_A3": 17.2, "Bader_charge_e": -0.71}, "top_over_the_lowest_form_eV": {"r²SCAN": 2.57}}], "lowest_route_along_[2-1-10]": {"hops_in_a_repeat": 27, "repeat_A": {"[2-1-10]": 5.41, "[01-10]": 9.36}, "highest_hop": 3, "migration_barrier_eV": {"r²SCAN": 2.57, "PBEsol": 2.68, "RPBE": 2.38}}, "lowest_route_along_[01-10]": {"hops_in_a_repeat": 27, "repeat_A": {"[2-1-10]": 5.41, "[01-10]": 9.36}, "highest_hop": 3, "migration_barrier_eV": {"r²SCAN": 2.57, "PBEsol": 2.68, "RPBE": 2.38}}}, {"defect": "Na as an interstitial, or on a site beside an interstitial Ru atom", "not_calculated": "The learned potential put this defect's forms, and any routes that it found, over 1 eV above another's."}], "result": {"in the perfect crystal": {"carried_in_r²SCAN_by": "Na in place of Ru, with one Ru vacancy", "activation_energy_eV": {"r²SCAN": 4.62, "PBEsol": 4.91, "RPBE": 4.29}}, "along [2-1-10]": {"carried_in_r²SCAN_by": "Na in place of Ru, with one Ru vacancy", "activation_energy_eV": {"r²SCAN": 3.89, "PBEsol": 4.1, "RPBE": 3.58}}, "along [01-10]": {"carried_in_r²SCAN_by": "Na in place of Ru, with one Ru vacancy", "activation_energy_eV": {"r²SCAN": 3.89, "PBEsol": 4.1, "RPBE": 3.58}}, "segregation_energy_eV_negative_if_bound": {"r²SCAN": -0.61, "PBEsol": -0.75, "RPBE": -0.61}, "easiest_top_over_the_lowest_state_in_the_perfect_crystal_eV": {"r²SCAN": 3.28, "PBEsol": 3.35, "RPBE": 2.97}, "easiest_direction_less_the_perfect_crystal_eV": {"r²SCAN": -0.73, "PBEsol": -0.8, "RPBE": -0.71}, "agreement": "The methods agree on the sign. In r²SCAN, PBEsol and RPBE the activation energy is lower along the interface. They span 0.09 eV, or 11% of the largest.", "with_the_segregation_energy_counted": {"about": "That difference plus the segregation energy is the change in the activation energy of the flux of Na, while it's dilute and in equilibrium with the perfect crystal. A strongly bound one soon fills its sites, and then gains less.", "easiest_direction_less_the_perfect_crystal_eV": {"r²SCAN": -1.34, "PBEsol": -1.56, "RPBE": -1.32}, "agreement": "The methods agree on the sign. In r²SCAN, PBEsol and RPBE that flux has a lower activation energy along the interface. They span 0.24 eV, or 15% of the largest."}, "log10_rates": {"about": "The common logarithm of (kT/h) exp(−E/kT), per second, with that activation energy as E. The prefactor is assumed, and entropies and correlation are left out, so it may be off by a few powers of ten.", "at_100_C": {"easiest direction": {"r²SCAN": -39.6, "PBEsol": -42.5, "RPBE": -35.5, "spread": 7.0}, "perfect crystal": {"r²SCAN": -49.5, "PBEsol": -53.4, "RPBE": -45.1, "spread": 8.3}}, "at_400_C": {"easiest direction": {"r²SCAN": -16.0, "PBEsol": -17.5, "RPBE": -13.7, "spread": 3.8}, "perfect crystal": {"r²SCAN": -21.4, "PBEsol": -23.6, "RPBE": -19.0, "spread": 4.6}}}}, "structures": {"of": "Na in place of Ru, with one Ru vacancy, at the interface, relaxed in r²SCAN", "cell_A": [[10.8172, 0.0, 0.0], [-5.4086, 9.368, 0.0], [5.4086, -3.1227, 22.3658]], "interface_at_z_A": 11.18, "symbols": "N N N N N N N N N N N N N Ti Ti Ti Ti Ti Ti Ti Ti Ti Ti Ti Ti Ti Ru Ru Ru Ru Ru Ru Ru Ru Ru Ru Ru Ru Ru Ru Ru Ru Ti Ti Ti Ti Ti Ti Ti Ti Ti Ti Ti Ti Ti N N N N N N N N N N N N N Ti Ti Ti Ti Ti Ti Ti Ti Ti Ti Ti Ti Ti N N N N N N N N N N N N N Ti Ti Ti Ti Ti Ti Ti Ti Ti Ti Ti Ti Ti Ru Ru Ru Ru Ru Ru Ru Ru Ru Ru Ru Ru Ru Ru Ru Ru Ru Ru Ru Ru Ru Ru Ru Ru Ru Ru Ru Ru Ru Ru Ru Ru Ru Ru Ru Ru Ru Ru Ru Ru Ru Ru Ru Ru Ru Ru Ru Ru Ru Ru Ru Ru Ru Ru Ru Ru Ru Ru Ru Ru Ru Ru Ru Ru Ru Ru Ru Ru Ru Ru Ru Ru Ru Ru Ru Ru Ru Ru Na", "lowest_form_A": [[9.99, 3.34, 18.35], [12.06, 1.21, 18.32], [2.09, 4.08, 18.36], [14.12, -0.96, 18.36], [4.12, 1.94, 18.35], [5.0, 4.84, 18.37], [0.02, 6.22, 18.4], [6.19, -0.24, 18.4], [7.04, 2.65, 18.37], [7.91, 5.51, 18.37], [8.33, -2.35, 18.4], [9.15, 0.51, 18.36], [11.24, -1.65, 18.35], [8.7, 2.21, 19.55], [10.82, 0.04, 19.5], [11.66, 2.86, 19.5], [12.87, -2.19, 19.55], [2.87, 0.72, 19.5], [3.78, 3.61, 19.55], [9.57, 5.0, 19.54], [4.91, -1.5, 19.53], [5.77, 1.47, 19.54], [6.65, 4.33, 19.54], [1.76, 5.74, 19.53], [7.88, -0.61, 19.53], [4.61, 6.52, 19.54], [1.18, 5.91, 21.86], [5.34, -1.08, 21.86], [3.97, 1.2, 21.75], [2.53, 3.52, 21.76], [3.86, 5.81, 21.76], [8.02, -1.2, 21.86], [6.76, 1.18, 21.76], [5.32, 3.51, 21.74], [6.6, 5.89, 21.74], [10.68, -1.15, 21.75], [9.41, 1.17, 21.76], [8.02, 3.59, 21.74], [9.32, 6.0, 21.76], [13.42, -1.06, 21.76], [12.06, 1.21, 21.77], [10.7, 3.58, 21.75], [7.51, 7.18, 12.3], [9.51, 5.03, 12.3], [4.99, -1.44, 12.31], [0.71, 2.88, 12.32], [1.6, 5.76, 12.33], [7.87, -0.75, 12.32], [2.94, 0.74, 12.14], [3.68, 3.63, 12.26], [4.57, 6.43, 12.28], [10.75, -0.12, 12.4], [5.82, 1.48, 12.27], [6.63, 4.31, 12.3], [8.67, 2.14, 12.29], [-1.66, 6.71, 13.48], [0.37, 4.56, 13.49], [1.22, 7.44, 13.5], [2.45, 2.39, 13.42], [3.29, 5.29, 13.48], [9.54, -1.24, 13.5], [4.54, 0.26, 13.43], [5.36, 3.14, 13.45], [6.24, 6.0, 13.47], [12.47, -0.49, 13.42], [7.44, 0.94, 13.49], [8.28, 3.82, 13.47], [10.35, 1.63, 13.46], [7.9, 5.51, 14.68], [9.96, 3.34, 14.67], [-0.01, 6.23, 14.68], [12.05, 1.18, 14.63], [2.06, 4.08, 14.66], [2.89, 6.97, 14.68], [3.29, -0.96, 14.63], [4.12, 1.92, 14.64], [4.96, 4.81, 14.67], [11.22, -1.7, 14.68], [6.2, -0.25, 14.68], [7.03, 2.63, 14.68], [9.12, 0.48, 14.68], [9.55, 5.03, 15.92], [11.63, 2.88, 15.9], [1.65, 5.76, 15.93], [2.89, 0.72, 15.88], [3.72, 3.6, 15.9], [4.57, 6.49, 15.92], [4.97, -1.44, 15.92], [5.79, 1.44, 15.91], [6.64, 4.32, 15.92], [12.89, -2.16, 15.91], [7.87, -0.72, 15.93], [8.7, 2.15, 15.92], [10.8, -0.0, 15.9], [8.31, 3.83, 17.16], [10.39, 1.68, 17.16], [0.41, 4.56, 17.17], [12.48, -0.48, 17.15], [2.48, 2.41, 17.15], [3.32, 5.3, 17.16], [9.15, 6.72, 17.16], [4.56, 0.24, 17.16], [5.38, 3.13, 17.15], [6.24, 6.02, 17.16], [6.64, -1.92, 17.2], [7.46, 0.96, 17.16], [9.56, -1.19, 17.17], [10.7, 0.46, 1.6], [9.37, 2.79, 1.55], [8.02, 5.12, 1.52], [6.65, 7.46, 1.55], [2.6, 0.41, 1.6], [1.28, 2.79, 1.58], [-0.07, 5.12, 1.53], [-1.44, 7.44, 1.53], [5.29, 0.42, 1.53], [3.96, 2.77, 1.55], [2.62, 5.14, 1.53], [1.25, 7.47, 1.5], [7.99, 0.45, 1.53], [6.65, 2.78, 1.53], [5.31, 5.14, 1.52], [3.95, 7.5, 1.53], [9.36, -0.33, 3.66], [8.02, 2.01, 3.66], [6.67, 4.35, 3.65], [5.31, 6.69, 3.65], [1.25, -0.34, 3.68], [-0.09, 2.03, 3.68], [-1.44, 4.36, 3.65], [-2.79, 6.68, 3.66], [3.98, -0.35, 3.65], [2.63, 2.01, 3.68], [1.28, 4.37, 3.66], [-0.08, 6.69, 3.64], [6.67, -0.34, 3.65], [5.33, 2.0, 3.66], [3.97, 4.35, 3.65], [2.61, 6.7, 3.64], [8.03, 0.47, 5.82], [6.69, 2.8, 5.83], [5.33, 5.14, 5.83], [3.98, 7.49, 5.81], [10.74, 0.46, 5.81], [9.38, 2.82, 5.81], [8.03, 5.14, 5.83], [6.67, 7.46, 5.8], [2.64, 0.46, 5.79], [1.29, 2.81, 5.8], [-0.08, 5.15, 5.82], [-1.43, 7.49, 5.82], [5.33, 0.45, 5.82], [3.98, 2.79, 5.82], [2.64, 5.15, 5.82], [1.27, 7.49, 5.82], [9.42, -0.3, 7.91], [8.09, 2.04, 7.96], [6.69, 4.36, 7.95], [5.32, 6.69, 7.94], [12.13, -0.37, 7.82], [10.76, 2.07, 7.88], [9.39, 4.38, 7.94], [8.02, 6.72, 7.94], [3.94, -0.29, 7.93], [2.62, 1.97, 7.93], [1.28, 4.4, 7.91], [-0.08, 6.73, 7.93], [6.71, -0.32, 7.93], [5.37, 2.01, 7.94], [3.99, 4.33, 7.92], [2.64, 6.72, 7.92], [8.05, 0.47, 10.09], [6.77, 2.8, 10.1], [5.31, 5.07, 10.08], [3.94, 7.52, 10.06], [9.47, 2.92, 10.12], [8.02, 5.18, 10.09], [6.61, 7.41, 10.09], [1.49, 2.98, 10.07], [-0.02, 5.23, 10.08], [-1.48, 7.56, 10.07], [5.38, 0.4, 10.05], [4.03, 2.63, 10.06], [2.66, 5.22, 10.02], [1.31, 7.49, 10.06], [11.13, 0.61, 10.04]], "top_of_the_easiest_route_A": [[9.99, 3.34, 18.35], [12.06, 1.21, 18.32], [2.09, 4.08, 18.36], [14.12, -0.96, 18.36], [4.12, 1.94, 18.35], [5.0, 4.84, 18.37], [0.02, 6.22, 18.4], [6.19, -0.24, 18.4], [7.04, 2.65, 18.37], [7.91, 5.51, 18.37], [8.33, -2.35, 18.4], [9.15, 0.51, 18.36], [11.24, -1.65, 18.35], [8.7, 2.21, 19.55], [10.82, 0.04, 19.5], [11.66, 2.86, 19.5], [12.87, -2.19, 19.55], [2.87, 0.72, 19.5], [3.78, 3.61, 19.55], [9.57, 5.0, 19.54], [4.91, -1.5, 19.53], [5.77, 1.47, 19.54], [6.65, 4.33, 19.54], [1.76, 5.74, 19.53], [7.88, -0.61, 19.53], [4.61, 6.52, 19.54], [1.18, 5.91, 21.86], [5.34, -1.08, 21.86], [3.97, 1.2, 21.75], [2.53, 3.52, 21.76], [3.86, 5.81, 21.76], [8.02, -1.2, 21.86], [6.76, 1.18, 21.76], [5.32, 3.51, 21.74], [6.6, 5.89, 21.74], [10.68, -1.15, 21.75], [9.41, 1.17, 21.76], [8.02, 3.59, 21.74], [9.32, 6.0, 21.76], [13.42, -1.06, 21.76], [12.06, 1.21, 21.77], [10.7, 3.58, 21.75], [7.55, 7.19, 12.31], [9.56, 5.01, 12.31], [5.05, -1.5, 12.31], [0.79, 2.85, 12.26], [1.71, 5.72, 12.15], [7.92, -0.77, 12.35], [3.02, 0.71, 12.32], [3.75, 3.6, 12.32], [4.61, 6.47, 12.31], [10.86, -0.11, 12.3], [5.85, 1.41, 12.33], [6.69, 4.4, 12.33], [8.76, 2.11, 12.27], [-1.61, 6.69, 13.48], [0.43, 4.52, 13.43], [1.28, 7.39, 13.47], [2.49, 2.38, 13.45], [3.33, 5.28, 13.48], [9.58, -1.23, 13.5], [4.63, 0.21, 13.49], [5.42, 3.12, 13.46], [6.28, 5.99, 13.48], [12.54, -0.5, 13.46], [7.5, 0.92, 13.5], [8.32, 3.8, 13.46], [10.4, 1.61, 13.46], [7.94, 5.5, 14.69], [9.98, 3.32, 14.67], [0.04, 6.21, 14.66], [12.08, 1.17, 14.65], [2.08, 4.07, 14.65], [2.92, 6.94, 14.67], [3.36, -0.99, 14.68], [4.18, 1.92, 14.68], [5.01, 4.78, 14.67], [11.26, -1.7, 14.68], [6.25, -0.27, 14.69], [7.07, 2.62, 14.66], [9.15, 0.45, 14.67], [9.59, 5.02, 15.92], [11.65, 2.87, 15.89], [1.68, 5.75, 15.92], [2.92, 0.71, 15.9], [3.75, 3.6, 15.91], [4.59, 6.48, 15.92], [5.01, -1.47, 15.93], [5.82, 1.43, 15.92], [6.66, 4.31, 15.92], [12.92, -2.17, 15.92], [7.91, -0.74, 15.94], [8.73, 2.15, 15.91], [10.82, -0.01, 15.91], [8.32, 3.83, 17.16], [10.4, 1.67, 17.15], [0.42, 4.56, 17.16], [12.49, -0.48, 17.16], [2.49, 2.41, 17.15], [3.33, 5.29, 17.16], [9.16, 6.71, 17.16], [4.57, 0.24, 17.17], [5.39, 3.13, 17.16], [6.25, 6.02, 17.16], [6.65, -1.92, 17.2], [7.48, 0.97, 17.16], [9.57, -1.2, 17.17], [10.67, 0.46, 1.58], [9.35, 2.8, 1.54], [8.0, 5.12, 1.52], [6.62, 7.47, 1.55], [2.57, 0.42, 1.58], [1.25, 2.8, 1.59], [-0.1, 5.13, 1.53], [-1.47, 7.45, 1.54], [5.26, 0.42, 1.53], [3.94, 2.78, 1.54], [2.6, 5.15, 1.54], [1.23, 7.47, 1.51], [7.96, 0.46, 1.53], [6.62, 2.78, 1.53], [5.28, 5.15, 1.52], [3.92, 7.5, 1.53], [9.31, -0.32, 3.66], [7.97, 2.03, 3.64], [6.62, 4.37, 3.63], [5.25, 6.72, 3.66], [1.2, -0.33, 3.68], [-0.14, 2.04, 3.66], [-1.49, 4.38, 3.66], [-2.85, 6.7, 3.66], [3.92, -0.34, 3.66], [2.57, 2.02, 3.67], [1.22, 4.39, 3.65], [-0.14, 6.71, 3.66], [6.62, -0.32, 3.66], [5.28, 2.01, 3.64], [3.92, 4.37, 3.65], [2.56, 6.72, 3.66], [7.95, 0.49, 5.81], [6.62, 2.83, 5.81], [5.24, 5.17, 5.79], [3.89, 7.51, 5.84], [10.65, 0.49, 5.8], [9.32, 2.84, 5.8], [7.96, 5.17, 5.82], [6.58, 7.49, 5.82], [2.53, 0.48, 5.8], [1.21, 2.84, 5.8], [-0.17, 5.18, 5.81], [-1.53, 7.51, 5.82], [5.25, 0.47, 5.8], [3.92, 2.8, 5.76], [2.56, 5.17, 5.81], [1.21, 7.51, 5.83], [9.28, -0.25, 7.92], [7.99, 2.08, 7.87], [6.6, 4.45, 7.86], [5.19, 6.68, 7.97], [11.96, -0.3, 7.9], [10.69, 2.1, 7.88], [9.29, 4.41, 7.97], [7.92, 6.74, 7.95], [3.85, -0.26, 7.91], [2.54, 2.08, 7.9], [1.19, 4.45, 7.87], [-0.2, 6.78, 7.94], [6.6, -0.26, 7.94], [5.27, 2.03, 7.86], [3.91, 4.34, 7.86], [2.56, 6.69, 7.99], [7.91, 0.55, 10.1], [4.0, 5.2, 10.23], [3.8, 7.74, 10.13], [10.58, 0.59, 9.98], [9.64, 2.96, 10.13], [8.08, 5.3, 10.16], [6.46, 7.5, 10.08], [2.36, 0.57, 10.01], [1.68, 3.39, 10.14], [-0.12, 5.34, 10.07], [-1.65, 7.65, 10.1], [5.22, 0.38, 10.05], [4.02, 2.58, 10.1], [1.2, 7.58, 10.06], [6.67, 3.0, 10.07]]}, "run_times": ["search for forms and paths on the learned potential PET-MAD, 19 runs (95 to 187 atoms): 2 to 2,057 s each on 8 vCPUs (AMD EPYC, Intel Xeon).", "search for forms and paths on the learned potential PET-MAD, 2 runs (186 to 188 atoms): 4,466 to 7,816 s each on 16 vCPUs (AMD EPYC, Intel Xeon).", "force constants on the learned potential PET-MAD, from which DFT's optimiser starts, 18 runs (186 to 187 atoms): 50 to 463 s each on 8 vCPUs (AMD EPYC, Intel Xeon).", "r²SCAN relaxations of forms, paths and saddles in the DFT code, 21 runs (186 to 187 atoms): 13 to 186 s each on one H100.", "r²SCAN single point, with a search for lower electronic states, in the DFT code, 9 runs (186 to 187 atoms): 76 to 89 s each on one H100.", "PBEsol stresses of the perfect crystal, for its lattice, in the DFT code (2 atoms): 13 s on 16 vCPUs (AMD EPYC).", "PBEsol single point, with a search for lower electronic states, in the DFT code, 5 runs (186 to 187 atoms): 40 to 46 s each on one H100.", "RPBE stresses of the perfect crystal, for its lattice, in the DFT code (2 atoms): 13 s on 16 vCPUs (AMD EPYC).", "RPBE single point, with a search for lower electronic states, in the DFT code, 5 runs (186 to 187 atoms): 45 to 61 s each on one H100.", "r²SCAN single point, with a search for lower electronic states, in the DFT code (187 atoms): 119 s on one H200.", "PBEsol single point, with a search for lower electronic states, in the DFT code (187 atoms): 71 s on one H200.", "RPBE single point, with a search for lower electronic states, in the DFT code (187 atoms): 74 s on one H200.", "r²SCAN relaxations of forms, paths and saddles in the DFT code, 9 runs (95 to 96 atoms): 292 to 1,288 s each on 8 vCPUs (AMD EPYC 9755).", "r²SCAN single point, with a search for lower electronic states, in the DFT code, 7 runs (95 to 96 atoms): 584 to 1,365 s each on 8 vCPUs (AMD EPYC, AMD EPYC 9755).", "PBEsol single point, with a search for lower electronic states, in the DFT code, 5 runs (95 to 96 atoms): 355 to 834 s each on 8 vCPUs (AMD EPYC, AMD EPYC 9755).", "RPBE single point, with a search for lower electronic states, in the DFT code, 5 runs (95 to 96 atoms): 338 to 867 s each on 8 vCPUs (AMD EPYC, AMD EPYC 9755)."]}